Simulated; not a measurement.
{"formula": "Sc5AsS4", "space_group": "Immm", "property": "vacancy", "of": {"defect": "S vacancy", "site": ["S", "4j", 0.5, 0, 0.2984], "charge": 0}, "method": {"name": "r²SCAN supercell, relaxed in a fixed cell", "program": "dft", "known_error": "In 25 pure metals the vacancy's energy was 0.3 eV from the measured one on average and up to 1.1 eV off; no alloy or metallic compound was checked, and of magnetic compounds only two oxides, whose O vacancies were 0.3 and 0.9 eV too high."}, "notes": ["It is in a supercell of 60 atoms that repeats every 11.2 Å.", "In the compound the chemical potential of S is at most its element's, and wherever it is lower, the vacancy costs less by as much.", "An element's sites are numbered in the order in which the structure lists them."], "values": {"formation_energy_with_its_atom_put_in_its_element_eV": 4.33, "the_same_with_no_atom_moved_eV": 4.39, "element_as": "orthorhombic S₈ (space group Fddd)", "change_of_net_moment_muB": 0.0}, "structure": {"cell": {"a": 3.726, "b": 5.267, "c": 18.601}, "sites": [["Sc", "2a", 0, 0, 0], ["Sc", "4i", 0, 0, 0.2004], ["Sc", "4i", 0, 0, 0.3975], ["As", "2d", 0.5, 0, 0.5], ["S", "4j", 0.5, 0, 0.1011], ["S", "4j", 0.5, 0, 0.2984]], "relaxed_in": "r²SCAN", "starting_structure": "a calculated one from the Alexandria database"}, "ground_state": {"method": "r²SCAN", "program": "dft", "energy_above_hull_meV_per_atom": 13, "magnetic_order": "none"}, "notes_on_the_results": {"notes": ["Of the sites that DFT relaxed, the cheapest is S2.", "Relaxing moves the nearest atoms: 6 Sc by 0.03 Å outwards on average.", "A learned potential (PET-OMat) gave DFT its first guesses, and found no other low minimum by pushing the atoms around this vacancy. Also relaxed: S1, 0.07 eV higher (its largest move is Sc's 0.07 Å)."]}, "run_times": {"this_property": ["The learned potential PET-OMat, relaxations of a supercell with a vacancy (59 atoms, 2 defect positions): 51 s on 16 vCPUs (AMD EPYC).", "r²SCAN relaxation in a fixed cell, 3 runs (3×3×3 k-mesh, 4 steps): from 52 s (60 atoms) to 94 s (59 atoms) on 16 vCPUs, summing to 3.9 min.", "r²SCAN single point, 9 runs: from 35 s (10 atoms, 1,080 k-points) to 7.4 min (59 atoms, 180 k-points) on 16 vCPUs, summing to 28 min.", "r²SCAN single point (10 atoms, 162 k-points): 26 s on 4 vCPUs (Intel Xeon Platinum 8488C).", "Together these used 8.7 vCPU-hours.", "Its runs, timed or not, include those on the perfect crystal, but not any shared ones behind its element's energy."]}}